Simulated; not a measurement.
{"formula": "MnHfF6", "space_group": "C2/m", "property": "magnetocrystalline anisotropy and orbital moments", "method": {"name": "r²SCAN with spin–orbit coupling, in the projected form, by second variation", "program": "dft", "known_error": "On insulators with first-row d³ or high-spin d⁵ ions in our tests, it missed the measured anisotropy by up to 0.35 meV per magnetic atom. On eight of those in the DFT code, second variation missed by up to 0.13 meV, which was half of that crystal's measured value, and gave the wrong sign for one with a tiny anisotropy. r²SCAN has no unique form for spins that can tilt. On 60 random magnets with small cells, in the DFT code but with older PAW data and coarser k-meshes, the spin–orbit part in its multicollinear form, which we trust less, differed from the projected form's by a median of 21%, and had the other sign for 6. In the projected form, second variation came within 10% of self-consistent runs for 56 of the 58 of those that had both."}, "notes": ["These values belong to the calculated collinear order, which may well not be the real one, and another order would have others.", "With so heavy an element, second variation can be a third off a self-consistent result.", "The anisotropy is for 0 K, and includes the dipolar energy.", "The remaining notes are on the crystal's structure and ground state.", "In our tests on five chlorides and bromides, the gap in r²SCAN with a U was up to 1.5 eV too narrow. We have tested no fluoride, whose gap may be several eV too narrow.", "r²SCAN+U+rVV10 can choose the wrong magnetic order, or give one to a crystal that really has none."], "caution": "Some of these results are doubtful; see the notes after them.", "structure": {"cell": {"a": 5.224, "b": 8.192, "c": 5.22, "beta": 101.99}, "sites": [["Mn", "2a", 0, 0, 0], ["Hf", "2d", 0, 0.5, 0.5], ["F", "4i", 0.25, 0, 0.7418], ["F", "8j", 0.2319, 0.3424, 0.7375]], "relaxed_in": "r²SCAN+U+rVV10 (U = 1.7 eV on Mn)", "starting_structure": "a calculated one from the Alexandria database"}, "values": {"anisotropy_constant_MJ_per_m3": 0.015, "anisotropy_energy_meV_per_magnetic_atom": 0.0099, "easy_axis": "[1 0 0.31]", "hard_axis": "b", "direction_is_clear_of_the_known_error": false, "spin_magnetisation_T": 0.53}, "ground_state": {"method": "r²SCAN+U+rVV10", "program": "dft", "energy_above_hull_meV_per_atom": 86, "magnetic_order": "ferromagnetic", "kind_of_order_is_decided_in_this_method": false}, "notes_on_the_results": {"notes": ["Spin–orbit coupling is added to the collinear state by second variation. In r²SCAN the spin moments within atomic spheres are Mn 4.21 μB. This calculation leaves out the U, so its moments and gap differ from the ground state's. Without spin–orbit coupling, and on a rough k-mesh, the gap is about 4.0 eV.", "The easiest direction comes out as [1 0 0.31]. Spins along [−0.11 0 1] cost 0.0099 meV per magnetic atom more, and along b, the hardest, 0.0323. The barrier between the first two is K = 0.0145 MJ/m³, to within about 0.0001 from the k-points and their smearing. K is less than semilocal functionals usually miss by in an insulator, so which direction is easier isn't settled.", "In meV per magnetic atom, the energy along [−0.11 0 1] less that along [1 0 0.31] is made of +0.0043 from spin–orbit coupling in second variation and +0.0056 from the dipolar fields between the atoms (without a sample's shape). Half the change in each element's spin–orbit energy is Mn +0.0024, Hf +0.0022, F −0.0006. That splits what two elements cause together equally between them, and would add up to the first part if second order were exact.", "Orbital moments projected on orthogonalised (Löwdin) atomic orbitals are all under 0.002 μB.", "The anisotropy field 2|K|/M would be 0.068 T and the hardness 0.25, but no field, magnetic hardness or energy product is given as a value, since K's sign isn't settled.", "The dipolar part is summed over the spin density of the run without spin–orbit coupling. It leaves out each atom's field on itself, taking an atom to be all the points that lie nearest to it. With touching spheres as the atoms, it would be +0.0065 meV per magnetic atom, in place of +0.0056.", "In its projected form, r²SCAN sees the spin density only along the direction that is being tested, so a tilt of the spins away from that direction has no exchange field.", "The finest k-mesh has 672 points, with a smearing of 0.05 eV. The directions are compared by their free energies at that smearing. The PAW data and the cutoff, of 627 eV, are the defaults of the DFT code.", "The remaining notes are on the crystal's structure and ground state.", "Another structure of this formula, one from the Materials Project in space group Fm-3m, lies 50 meV per atom below the crystal.", "The magnetic order is undecided, since the lowest states are too close to rank with confidence.", "The gap depends on the order: in r²SCAN+U+rVV10 and on the same k-points, another state, with opposed spins and no net moment, has a gap that is 0.38 eV wider."]}, "run_times": {"this_property": ["r²SCAN single point (8 atoms, 84 k-points, spin-polarised): 9 s on 4 vCPUs (Intel Xeon).", "NumPy and SciPy, dipolar sum over the spin density: 3 s on 4 vCPUs (Intel Xeon).", "r²SCAN single point with force-theorem magnetic anisotropy, continued from the converged state (8 atoms, 84 k-points, 672-point k-mesh for the non-self-consistent bands, spin-polarised): 74 s on 4 vCPUs (Intel Xeon).", "Together these used 5.7 vCPU-minutes."]}}